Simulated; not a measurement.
{"formula": "Cu3(AsO4)2", "space_group": "P-1", "property": "shifts of the vibrations at Γ with pressure", "method": {"name": "harmonic modes at Γ, from force constants by displacements in r²SCAN, in cells with 2% less and more volume, with the shape and atoms relaxed, in the same magnetic order", "program": "The DFT code, with our own scripts for the modes and their slopes", "known_error": "We haven't tested a magnet's slopes against measurement, but in 14 insulators without moments, half of 62 measured slopes, all under 10 cm⁻¹ per GPa, were met within 0.4."}, "notes": ["A Grüneisen parameter is −d ln ν/d ln V, and a slope is that times the frequency over the bulk modulus, both at zero pressure and 0 K.", "In our tests, two codes' Grüneisen parameters differed by up to 0.15 for lines above 170 cm⁻¹, and mostly by up to 0.4 for those from 90 to 150, and none under 90 was compared. For a line near 90 cm⁻¹ that pressure softens fast, they were −5.9 and −4.4.", "Polar modes are taken at their transverse frequencies.", "The cell's angles change too, so the axes' changes needn't add up to the volume's.", "The remaining notes are on the crystal's structure and ground state.", "r²SCAN can choose the wrong magnetic order, or give one to a crystal that really has none."], "caution": "The crystal's structure or ground state is in some doubt; see the notes after the results.", "structure": {"cell": {"a": 5.038, "b": 5.499, "c": 6.344, "alpha": 71.34, "beta": 86.68, "gamma": 68.29}, "sites": [["Cu", "1a", 0, 0, 0], ["Cu", "2i", 0.2623, 0.1997, 0.3288], ["As", "2i", 0.3616, 0.346, 0.7825], ["O", "2i", 0.1426, 0.6635, 0.6392], ["O", "2i", 0.2157, 0.2127, 0.0236], ["O", "2i", 0.315, 0.6551, 0.1607], ["O", "2i", 0.3789, 0.1232, 0.6379]], "relaxed_in": "r²SCAN", "starting_structure": "a calculated one from the Materials Project"}, "values": {"highest_mode_slope_cm-1_per_GPa": 1.3, "highest_mode_gruneisen_parameter": 0.08, "least_gruneisen_parameter_of_modes_from_50_cm-1": -0.6, "modes": [{"frequency_cm-1": 91, "symmetry": "Ag", "allowed_in": "Raman", "gruneisen_parameter": -0.6, "slope_cm-1_per_GPa": -1.1, "kinetic_energy_and_motion": "Cu 85%"}, {"frequency_cm-1": 94, "symmetry": "Au", "allowed_in": "infrared", "gruneisen_parameter": 1.4, "slope_cm-1_per_GPa": 2.5, "kinetic_energy_and_motion": "Cu 78%, O 16%"}, {"frequency_cm-1": 113, "symmetry": "Ag", "allowed_in": "Raman", "gruneisen_parameter": 0.2, "slope_cm-1_per_GPa": 0.5, "kinetic_energy_and_motion": "O 48%, As 28%, Cu 23%"}, {"frequency_cm-1": 123, "symmetry": "Au", "allowed_in": "infrared", "gruneisen_parameter": 0.1, "slope_cm-1_per_GPa": 0.1, "kinetic_energy_and_motion": "Cu 71%, O 22%"}, {"frequency_cm-1": 148, "symmetry": "Ag", "allowed_in": "Raman", "gruneisen_parameter": 0.6, "slope_cm-1_per_GPa": 1.6, "kinetic_energy_and_motion": "As 41%, Cu 31%, O 28%; shifts AsO₄ groups"}, {"frequency_cm-1": 159, "symmetry": "Ag", "allowed_in": "Raman", "gruneisen_parameter": 0.2, "slope_cm-1_per_GPa": 0.7, "kinetic_energy_and_motion": "As 48%, O 32%, Cu 19%; shifts AsO₄ groups"}, {"frequency_cm-1": 161, "symmetry": "Au", "allowed_in": "infrared", "gruneisen_parameter": -0.4, "slope_cm-1_per_GPa": -1.2, "kinetic_energy_and_motion": "O 57%, Cu 37%"}, {"frequency_cm-1": 187, "symmetry": "Ag", "allowed_in": "Raman", "gruneisen_parameter": 0.4, "slope_cm-1_per_GPa": 1.5, "kinetic_energy_and_motion": "O 73%"}, {"frequency_cm-1": 195, "symmetry": "Au", "allowed_in": "infrared", "gruneisen_parameter": 0.12, "slope_cm-1_per_GPa": 0.5, "kinetic_energy_and_motion": "Cu 74%, O 19%"}, {"frequency_cm-1": 216, "symmetry": "Ag", "allowed_in": "Raman", "gruneisen_parameter": 0.38, "slope_cm-1_per_GPa": 1.7, "kinetic_energy_and_motion": "O 53%, Cu 28%, As 19%"}, {"frequency_cm-1": 243, "symmetry": "Au", "allowed_in": "infrared", "gruneisen_parameter": 0.93, "slope_cm-1_per_GPa": 4.6, "kinetic_energy_and_motion": "O 80%, Cu 15%"}, {"frequency_cm-1": 244, "symmetry": "Ag", "allowed_in": "Raman", "gruneisen_parameter": 0.52, "slope_cm-1_per_GPa": 2.5, "kinetic_energy_and_motion": "O 53%, Cu 28%, As 20%"}, {"frequency_cm-1": 254, "symmetry": "Au", "allowed_in": "infrared", "gruneisen_parameter": 0.12, "slope_cm-1_per_GPa": 0.6, "kinetic_energy_and_motion": "O 70%, Cu 27%"}, {"frequency_cm-1": 267, "symmetry": "Au", "allowed_in": "infrared", "gruneisen_parameter": 0.13, "slope_cm-1_per_GPa": 0.7, "kinetic_energy_and_motion": "Cu 39%, O 33%, As 28%"}, {"frequency_cm-1": 282, "symmetry": "Au", "allowed_in": "infrared", "gruneisen_parameter": -0.06, "slope_cm-1_per_GPa": -0.3, "kinetic_energy_and_motion": "O 78%; bends AsO₄ groups"}, {"frequency_cm-1": 300, "symmetry": "Ag", "allowed_in": "Raman", "gruneisen_parameter": 0.3, "slope_cm-1_per_GPa": 1.8, "kinetic_energy_and_motion": "O 61%, As 21%, Cu 18%"}, {"frequency_cm-1": 324, "symmetry": "Ag", "allowed_in": "Raman", "gruneisen_parameter": 0.09, "slope_cm-1_per_GPa": 0.6, "kinetic_energy_and_motion": "O 86%; bends AsO₄ groups"}, {"frequency_cm-1": 331, "symmetry": "Au", "allowed_in": "infrared", "gruneisen_parameter": 0.61, "slope_cm-1_per_GPa": 4.1, "kinetic_energy_and_motion": "O 47%, Cu 31%, As 21%"}, {"frequency_cm-1": 343, "symmetry": "Au", "allowed_in": "infrared", "gruneisen_parameter": 0.06, "slope_cm-1_per_GPa": 0.4, "kinetic_energy_and_motion": "Cu 46%, As 35%, O 19%"}, {"frequency_cm-1": 355, "symmetry": "Ag", "allowed_in": "Raman", "gruneisen_parameter": 0.5, "slope_cm-1_per_GPa": 3.6, "kinetic_energy_and_motion": "O 50%, Cu 32%, As 18%"}, {"frequency_cm-1": 399, "symmetry": "Ag", "allowed_in": "Raman", "gruneisen_parameter": 0.15, "slope_cm-1_per_GPa": 1.2, "kinetic_energy_and_motion": "O 86%; bends AsO₄ groups"}, {"frequency_cm-1": 408, "symmetry": "Au", "allowed_in": "infrared", "gruneisen_parameter": 0.17, "slope_cm-1_per_GPa": 1.4, "kinetic_energy_and_motion": "O 78%, Cu 19%; stretches Cu–O"}, {"frequency_cm-1": 474, "symmetry": "Ag", "allowed_in": "Raman", "gruneisen_parameter": 0.1, "slope_cm-1_per_GPa": 0.9, "kinetic_energy_and_motion": "O 81%; bends AsO₄ groups"}, {"frequency_cm-1": 475, "symmetry": "Au", "allowed_in": "infrared", "gruneisen_parameter": 0.05, "slope_cm-1_per_GPa": 0.5, "kinetic_energy_and_motion": "O 77%; bends AsO₄ groups"}, {"frequency_cm-1": 502, "symmetry": "Ag", "allowed_in": "Raman", "gruneisen_parameter": 0.15, "slope_cm-1_per_GPa": 1.5, "kinetic_energy_and_motion": "O 94%; bends AsO₄ groups"}, {"frequency_cm-1": 513, "symmetry": "Au", "allowed_in": "infrared", "gruneisen_parameter": 0.07, "slope_cm-1_per_GPa": 0.7, "kinetic_energy_and_motion": "O 88%; bends AsO₄ groups"}, {"frequency_cm-1": 551, "symmetry": "Ag", "allowed_in": "Raman", "gruneisen_parameter": 0.81, "slope_cm-1_per_GPa": 9.1, "kinetic_energy_and_motion": "O 93%; bends AsO₄ groups"}, {"frequency_cm-1": 581, "symmetry": "Au", "allowed_in": "infrared", "gruneisen_parameter": 0.92, "slope_cm-1_per_GPa": 10.8, "kinetic_energy_and_motion": "O 85%; bends AsO₄ groups"}, {"frequency_cm-1": 708, "symmetry": "Au", "allowed_in": "infrared", "gruneisen_parameter": 0.4, "slope_cm-1_per_GPa": 5.7, "kinetic_energy_and_motion": "O 86%; stretches As–O antisymmetrically"}, {"frequency_cm-1": 748, "symmetry": "Ag", "allowed_in": "Raman", "gruneisen_parameter": 0.34, "slope_cm-1_per_GPa": 5.1, "kinetic_energy_and_motion": "O 86%; stretches As–O antisymmetrically"}, {"frequency_cm-1": 777, "symmetry": "Au", "allowed_in": "infrared", "gruneisen_parameter": 0.42, "slope_cm-1_per_GPa": 6.6, "kinetic_energy_and_motion": "O 91%; stretches As–O"}, {"frequency_cm-1": 780, "symmetry": "Ag", "allowed_in": "Raman", "gruneisen_parameter": 0.32, "slope_cm-1_per_GPa": 5.0, "kinetic_energy_and_motion": "O 91%; stretches As–O"}, {"frequency_cm-1": 803, "symmetry": "Au", "allowed_in": "infrared", "gruneisen_parameter": -0.02, "slope_cm-1_per_GPa": -0.3, "kinetic_energy_and_motion": "O 88%; stretches As–O"}, {"frequency_cm-1": 809, "symmetry": "Ag", "allowed_in": "Raman", "gruneisen_parameter": -0.03, "slope_cm-1_per_GPa": -0.5, "kinetic_energy_and_motion": "O 87%; stretches As–O"}, {"frequency_cm-1": 862, "symmetry": "Au", "allowed_in": "infrared", "gruneisen_parameter": 0.03, "slope_cm-1_per_GPa": 0.5, "kinetic_energy_and_motion": "O 85%; stretches As–O antisymmetrically"}, {"frequency_cm-1": 867, "symmetry": "Ag", "allowed_in": "Raman", "gruneisen_parameter": 0.08, "slope_cm-1_per_GPa": 1.3, "kinetic_energy_and_motion": "O 86%; stretches As–O"}], "bulk_modulus_GPa": 50, "percent_change_of_axes_for_1_percent_of_volume": {"a": 0.18, "b": 0.6, "c": 0.14}}, "ground_state": {"method": "r²SCAN", "program": "dft", "energy_above_hull_meV_per_atom": 0, "magnetic_order": "antiferromagnetic"}, "notes_on_the_results": {"notes": ["A separate calculation of its harmonic spectrum, by frozen waves, found no imaginary mode at its own wavevectors.", "The remaining notes are on the crystal's structure and ground state.", "Without a U, the gap in r²SCAN of a compound with moments on an open d shell can be several times too narrow."]}, "run_times": {"this_property": ["r²SCAN relaxation in a fixed cell, 11 runs (26 atoms, 140 k-points, spin-polarised): from 31 s (1 step) to 86 s (5 steps) on 16 vCPUs, summing to 11 min.", "r²SCAN finite-difference Γ-point phonons with their ground state, 3 runs (26 atoms, 72 k-points, spin-polarised): 12 to 19 min each on 16 vCPUs (AMD EPYC), summing to 44 min.", "Together these used 15 vCPU-hours."]}}